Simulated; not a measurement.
{"formula": "V5WMo6", "space_group": "Immm", "property": "optical response and colour of a metal", "method": {"name": "r²SCAN", "program": "dft", "known_error": "In our tests on 21 metals, its reflectance near 633 nm missed the measured one by 4 percentage points in the median, but by 19 to 28 in copper, TiN and AuAl₂, and in an earlier test by 38 in VN."}, "notes": ["The spectrum is that of independent particles, without local fields or spin–orbit coupling. The free electrons' damping isn't calculated, but taken as 0.1 eV. The transitions between bands are smeared by 0.1 eV, and their lifetimes, which would smooth peaks and dips, are left out.", "A reflectance is a flat surface's at normal incidence, and the colour is that of its mirror reflection in daylight. They and ε are means over polarisations. The film is free-standing and has that mean ε, and the sunlight is AM1.5G. The sphere is far smaller than the wavelength, and a value for a range is a mean over photon energy. The dip is the lowest clear local minimum from 390 to 750 nm, and its place is only rough.", "The lowest plasmon is taken as the first energy at which ε₁ rises through zero with an ε₂ under 2, or under 5 if that zero is sharp. The strongest peak of energy loss can lie far higher. Over 8 eV ε₁ often grazes zero, so the plasmon can be many eV wide, and another zero could have counted. Its energy hasn't been tested against measurement."], "values": {"unscreened_plasma_energy_of_free_electrons_eV": 7.35, "least_unscreened_plasma_energy_over_polarisations_eV": 7.12, "polarisation_of_plasmon_and_onset": "none, as they are those of the mean ε", "lowest_plasmon_eV": 11.14, "interband_onset_eV": null, "reflectance_percent": {"450 nm": 56, "550 nm": 58, "633 nm": 59, "650 nm": 60}, "permittivity_at_633_nm": {"ε1": -1.3, "ε2": 27}, "dip_in_reflectance": {"wavelength_nm": 400, "reflectance_percent": 54}, "interband_ε2": {"0.5 eV": 51, "0.75 eV": 34, "1 eV": 32, "1.25 eV": 33, "1.5 eV": 31, "2 eV": 26, "3 eV": 22, "5 eV": 17}, "plasmonic_quality_−ε1/ε2_at_633_nm": 0.05, "colour_CIELAB": {"L*": 81, "a*": -1, "b*": 2, "C*": 2}, "sunlight_absorbed_by_an_opaque_piece_percent": 34, "daylight_through_a_10_nm_film_percent": 15, "width_of_hyperbolic_range_eV": 0.0, "absorption_of_a_small_sphere_in_water_um2_per_um3": {"400 to 700 nm": 10, "700 to 1350 nm": 4.0}, "mean_interband_ε2_from_800_to_2500_nm": 35}, "structure": {"cell": {"a": 4.356, "b": 6.145, "c": 13.051}, "sites": [["V", "2a", 0, 0, 0], ["V", "4i", 0, 0, 0.3327], ["V", "4j", 0.5, 0, 0.1669], ["W", "2d", 0.5, 0, 0.5], ["Mo", "4h", 0, 0.2533, 0.5], ["Mo", "8l", 0, 0.2483, 0.1679]], "relaxed_in": "r²SCAN", "starting_structure": "a calculated one from the Alexandria database"}, "ground_state": {"method": "r²SCAN", "program": "dft", "energy_above_hull_meV_per_atom": 3, "magnetic_order": "none"}, "notes_on_the_results": {"notes": ["The free electrons' plasma energy is 7.35 eV (7.1 along a, 7.6 along b and 7.3 along c). The mean ε₁ first rises through zero at 2.06 eV, but with an ε₂ of 27 that is too damped to count as a plasmon. The lowest zero that is sharp, or has little loss, is the plasmon at 11.14 eV.", "Up to 8 eV, the mean ε₂ of the transitions between bands has a local peak of 27 at 4.1 eV. It is already over 1 at 0.3 eV, the lowest energy that is looked at, so no onset is given. A clear window, in which it stays under 1 just above the plasmon, is looked for only where the plasmon lies under 5 eV.", "The absorption of a small sphere of it in water has no strong, clear peak between 0.5 and 5 eV, but rises to 24 μm² per μm³ by 5 eV. The sphere's plasmon needs ε₁ near −3.5 and a small ε₂.", "From 3.83 eV to 3.88 eV, ε₁ is negative for one polarisation and positive for another. But to count as hyperbolic it has to be larger in size than ε₂ in both, and no such range is 0.05 eV wide. Within that stretch it comes nearest at 3.86 eV, where ε is −0.22 + 25i along a, 0.09 + 24i along b and 0.28 + 26i along c."]}, "run_times": {"this_property": ["r²SCAN single point with independent-particle optics (12 atoms, 360 k-points, 180-point k-mesh for the optics, 198 bands, k·p interpolation between the k-points): 3.6 min on 4 vCPUs (AMD EPYC)."]}}